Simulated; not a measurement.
{"molecule": "Te(NH2)(OtBu)", "what": "The cross section and rate for the ionisation of amido(tert-butoxo)tellurium by electrons, with its polarisability, in the gas", "formula": "C4H11NOTe", "ligands": {"NH2": "amido", "OtBu": "tert-butoxo"}, "about": "Each species is calculated as one molecule in vacuum, in its lowest form found. Molecules are chosen to fill series, and some have never been made.", "series": ["The ions of M(NH2)(OtBu), in the gas", "The ions of Te(OtBu)X, in the gas", "The ions of Te(NH2)X, in the gas"], "method": {"structure": "The lowest form found of the neutral, a singlet, from starts that the learned potential OrbMol-v2 proposed. It was relaxed in ωB97X-D3(BJ), in PySCF.", "cross_section": "The binary-encounter-Bethe (BEB) model of Kim and Rudd (Phys. Rev. A 50, 3954), a formula with no fitted constant, on the binding and kinetic energies of Hartree–Fock orbitals from PySCF 2.15.1. Those are in def2-TZVP. The level with the largest share (93%) of the orbital that ωB97X-D3(BJ)'s ion lacks is moved to ωB97M-V's vertical ionisation energy, as is any that lies above that, and the others keep Hartree–Fock's energies, which are often too deep. The rates depend strongly on those levels, so they're rougher than the peak. It's the total over all the ions that a collision gives, but leaves out excitation followed by autoionisation. Orbitals of like energies are listed together. Atoms beyond Ne have that basis uncontracted, and SBKJC core potentials, after Huo and Kim (Chem. Phys. Lett. 319, 576). Ionisation from those cores is left out.", "on_G₀W₀'s_levels": "The same sum, on ωB97X-D3(BJ)'s orbitals in that basis, with their binding energies from PySCF's G₀W₀ (density-fitted, by analytic continuation), and with no level moved. Each estimates a band of the photoelectron spectrum, without spin–orbit coupling, though beyond about 20 eV a real band often breaks up into satellites. Levels that DFT puts deeper than 40 eV only keep DFT's energies, and are marked so. A level's make-up is Löwdin's, in the free atoms' orbitals.", "dipole_and_polarisability": "ωB97M-V without its VV10 term, in PySCF, with all electrons in x2c-TZVPPall and diffuse functions. The polarisability is the electronic part alone, from the dipole in small static fields."}, "checks_against_measurements": ["On 13 measured peak cross sections of main-group molecules (etchants, CO2 and halides of Si, Ga, Ge and Sn), BEB on Hartree–Fock's levels is off by a mean of 1.54 Å² (20.6%), and it misses the limits that were set beforehand (20% in values, 50% in their differences, and 85% of those with the right sign). Its mean signed error is -9.8%, and its largest is 3.71 Å². Its differences between related molecules are 38% off, and 10 of the 11 that are clearly not zero have the right sign. On those 13, BEB on G₀W₀'s levels is off by 22.7%, and misses the limits too. On 7 more (alcohols, oxides of nitrogen and C2H2), which are too few to judge, the two are off by 12.5% and 20.6%, or 16.1% and 19.5% with a rough value for SiMe4.", "The rates, and the cross sections away from the peak, aren't checked.", "On 240 measured photoelectron bands up to 20 eV, of 50 small closed-shell molecules with no metal (matched in order), G₀W₀ is off by a mean of 0.24 eV (1.6%) and at most 1.0 eV, which passes the limit of 3% that was set beforehand. On 58 measured first bands of closed shells, many with heavy atoms, G₀W₀ is off by a mean of 0.15 eV (1.3%) and at most 0.5 eV, which passes the limit of 3% that was set beforehand. Radicals' aren't checked.", "On 16 measured polarisabilities (of hydrides, halides, three metallocenes and OsO4), ωB97M-V is off by a mean of 0.31 Å³ (3.6%), which passes the limit of 6% that was set beforehand, as do its trends. It had no case like this one, so this counts as unchecked."], "vertical_ionisation_energy_eV": {"ωB97M-V": 8.0, "PBE0-D3(BJ)": 7.88, "r²SCAN-D4": 7.78, "B2GP-PLYP-D3(BJ)": 7.91, "CCSD(T)": 7.99}, "Hartree–Fock_orbitals_[binding_eV,kinetic_eV,electrons]": [[8.1, 16.7, 2, "moved to the ionisation energy"], [11.3, 46.2, 4], [12.4, 38.4, 2], [13.1, 33.8, 2], [13.8, 37.9, 4], [14.0, 28.9, 2], [14.5, 32.9, 2], [15.3, 30.1, 4], [17.0, 31.6, 6], [18.1, 34.3, 2], [19.8, 36.4, 2], [22.0, 27.9, 2], [25.5, 34.7, 4], [28.9, 40.5, 2], [31.1, 47.0, 2], [36.1, 65.8, 2], [305.7, 435.9, 8], [423.4, 601.9, 2], [559.0, 794.5, 2]], "BEB_cross_section_Å²": {"8 eV": 0.000697, "10 eV": 0.663, "12 eV": 1.37, "15 eV": 3.07, "20 eV": 7.02, "30 eV": 13.0, "50 eV": 17.9, "70 eV": 18.9, "100 eV": 18.4, "200 eV": 14.6, "500 eV": 8.53, "1000 eV": 5.16}, "its_peak": {"eV": 74, "Å²": 19.0}, "BEB_rate_coefficient_for_Maxwellian_electrons_m³_per_s": {"kT = 2 eV": {"value": 7.9e-16, "with_the_methods'_highest_and_lowest_ionisation_energies": [7.9e-16, 9e-16]}, "kT = 3 eV": {"value": 4.9e-15, "with_the_methods'_highest_and_lowest_ionisation_energies": [4.9e-15, 5.3e-15]}, "kT = 5 eV": {"value": 2.8e-14, "with_the_methods'_highest_and_lowest_ionisation_energies": [2.8e-14, 2.9e-14]}, "kT = 10 eV": {"value": 1.3e-13, "with_the_methods'_highest_and_lowest_ionisation_energies": [1.3e-13, 1.4e-13]}}, "on_G₀W₀'s_levels": {"G₀W₀_levels_[binding_eV,kinetic_eV,electrons,make-up]": [[7.9, 18.9, 2, "88% Te 5p"], [9.9, 53.0, 2, "43% N 2p, 40% O 2p"], [10.3, 48.7, 2, "41% O 2p"], [11.2, 40.5, 2, "32% N 2p, 27% C 2p"], [12.3, 35.2, 2, "49% C 2p, 21% H 1s"], [12.6, 37.0, 4, "40% C 2p, 24% H 1s"], [13.2, 29.4, 2, "56% C 2p, 41% H 1s"], [13.6, 32.8, 2, "43% C 2p, 27% H 1s"], [14.1, 28.4, 2, "54% C 2p, 31% H 1s"], [14.3, 31.3, 2, "42% C 2p, 25% H 1s"], [15.5, 30.0, 4, "60% C 2p, 22% H 1s"], [15.8, 33.6, 2, "45% C 2p"], [16.8, 34.7, 2, "60% N 2p, 30% H 1s"], [17.8, 39.4, 2, "26% C 2p, 20% H 1s"], [19.9, 26.9, 2, "47% Te 5s"], [22.5, 35.4, 4, "46% C 2s, 32% H 1s"], [24.9, 42.0, 2, "51% C 2s"], [26.8, 47.1, 2, "59% N 2s, 26% H 1s"], [30.2, 64.6, 2, "61% O 2s"], [279.7, 435.5, 8, "99% C 1s", "DFT's"], [392.2, 601.4, 2, "100% N 1s", "DFT's"], [522.6, 793.8, 2, "100% O 1s", "DFT's"]], "BEB_cross_section_Å²": {"8 eV": 0.0295, "10 eV": 0.685, "12 eV": 1.7, "15 eV": 4.04, "20 eV": 8.77, "30 eV": 15.5, "50 eV": 20.7, "70 eV": 21.6, "100 eV": 20.8, "200 eV": 16.3, "500 eV": 9.48, "1000 eV": 5.72}, "its_peak": {"eV": 70, "Å²": 21.6}, "BEB_rate_coefficient_for_Maxwellian_electrons_m³_per_s": {"kT = 2 eV": 9.6e-16, "kT = 3 eV": 6.1e-15, "kT = 5 eV": 3.4e-14, "kT = 10 eV": 1.6e-13}, "agreement": "Its first level, at 7.90 eV, is 1% below ωB97M-V's vertical ionisation energy without its spin–orbit shift. Its peak is 14% above that on Hartree–Fock's levels, and its rate at kT = 3 eV is 24% above theirs."}, "in_ωB97M-V": {"dipole_moment_D": 1.56, "mean_polarisability_Å³": 15.4}, "atoms_in_ωB97X-D3(BJ)_Å": "Te 0.000 0.000 0.000; N 1.058 0.380 1.628; H 0.652 0.039 2.489; H 1.380 1.332 1.728; C -0.704 3.259 0.525; C -1.800 2.373 -0.072; C -1.788 2.448 -1.600; C -3.170 2.778 0.475; O -1.640 1.002 0.356; H -0.686 3.157 1.622; H 0.285 2.985 0.124; H -0.884 4.317 0.276; H -0.812 2.131 -1.998; H -1.976 3.478 -1.943; H -2.569 1.794 -2.017; H -3.948 2.113 0.074; H -3.412 3.816 0.194; H -3.179 2.699 1.573", "run_times": ["ωB97X-D3(BJ) relaxations of a neutral species, with its vibrations, and its single points in four functionals and with spin–orbit coupling, and its ions at that structure, its Hartree–Fock orbitals and its dipole in small fields, in PySCF (18 atoms): 764 s on 8 vCPUs (AMD EPYC).", "ωB97X-D3(BJ) single points of a neutral and its cation, with the neutral's Hartree–Fock orbitals and G0W0 levels, in PySCF (18 atoms): 75 s on 8 vCPUs (Intel Xeon)."]}